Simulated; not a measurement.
{"formula": "Hg2BrCl", "space_group": "I4mm", "property": "spin–orbit splittings at the band edges", "method": {"name": "r²SCAN with spin–orbit coupling", "program": "dft", "known_error": "In our tests on 11 semiconductors with no atom heavier than tellurium, r²SCAN's split-off energies were typically 5% under the measured ones (in Carrier and Wei, arXiv:cond-mat/0403409), while its gaps are usually too narrow, and its spin splittings have had only one test against measurement (Sakano et al., arXiv:1205.3005)."}, "notes": ["The bands, and so the gap, were made self-consistent with spin–orbit coupling, with no atom moved.", "Coordinates of k are in the reciprocal axes of the conventional cell.", "The remaining notes are on the crystal's structure and ground state.", "In a crystal of molecules, the gap in r²SCAN+rVV10 was typically 35 to 45% narrower than by G₀W₀ in our tests."], "structure": {"cell": {"a": 4.522, "c": 11.117}, "sites": [["Hg", "2a", 0, 0, 0], ["Hg", "2a", 0, 0, 0.231], ["Br", "2a", 0, 0, 0.4624], ["Cl", "2a", 0, 0, 0.7786]], "relaxed_in": "r²SCAN+rVV10", "starting_structure": "a calculated one from the Open Quantum Materials Database"}, "values": {"r²SCAN_gap_without_the_coupling_eV": 2.41, "r²SCAN_gap_with_the_coupling_eV": 2.39, "valence_top_at": "near k = (0.45, 0, 0.01)", "conduction_bottom_at": "near k = (0, 0, 0.63)", "valence_spin_splitting_meV": 20, "conduction_spin_splitting_meV": 0}, "ground_state": {"method": "r²SCAN+rVV10", "program": "dft", "energy_above_hull_meV_per_atom": 3, "magnetic_order": "none"}, "notes_on_the_results": {"notes": ["Without the coupling, neither edge is a threefold level that lies clear of the other bands, so no split-off energy is given.", "Spins at the valence edge: the band's two branches lie 20 meV apart. The edge is a valley away from the k-points at which time reversal makes them meet, so it has no linear coefficient. Of such points the band comes nearest to the edge at the zone-boundary point k = (0.5, 0, 0.5), 35 meV lower, near which its branches part by 2αk, with α of 0.15 eV Å along [3 0 −1], 0.12 along [0 1 0], and next to nothing at right angles to both.", "Spins at the conduction edge: the band's two branches lie within 1 meV of each other. The edge is a valley away from the k-points at which time reversal makes them meet, so it has no linear coefficient. Of such points the band comes nearest to the edge at the zone-boundary point k = (0, 0, 1), 333 meV higher, near which its branches part by 2αk, with α of 0.13 eV Å across [0 0 1] and next to nothing along it."]}, "run_times": {"this_property": ["r²SCAN single point, 2 runs (4 atoms): 4 s (75 k-points) and 8 s (400 k-points) on 4 vCPUs (Intel Xeon).", "r²SCAN single point with band energies, 3 runs (4 atoms, 75 k-points): from 6 s (bands at 40 k-points) to 10 s (bands at 37 k-points) on 4 vCPUs (Intel Xeon), summing to 25 s.", "r²SCAN+SOC single point with band energies (4 atoms, 75 k-points, with a search for the band edges over many further k-points): 10 s on 16 vCPUs (Intel Xeon).", "Together these used 5.1 vCPU-minutes."]}}